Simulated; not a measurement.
{"formula": "NH4Ge3O4(BO4)", "space_group": "P-1", "property": "electric field gradients and quadrupole couplings", "method": {"name": "r²SCAN", "program": "dft", "known_error": "In our tests on 74 crystals, 83 quadrupole couplings of various elements lay typically 10% from the measured ones, and within 25% four times in five, though small ones can be far off."}, "notes": ["The gradients are for atoms at rest. Vzz is the tensor's principal value of largest size. A coupling is the size of eQVzz/h, for the isotope's tabulated quadrupole moment Q (Stone, IAEA, INDC(NDS)-0833, 2021). A site's number counts its element's sites in the structure's order.", "Our tests had no ²H, and no ¹⁴N in a molecule. Where water or a CH₃, NH₃ or NH₄ group turns, a measured coupling is an average, and can be far smaller.", "The remaining notes are on the crystal's structure and ground state.", "The gap in r²SCAN is typically 20 to 30% too narrow, by our tests."], "caution": "Some of these results are doubtful; see the notes after them.", "values": {"sites": {"N": {"Vzz_1e21_V_per_m2": 0.65, "asymmetry": 0.47, "isotope": "14N", "quadrupole_coupling_size_MHz": 0.322, "highest_NQR_line_MHz": 0.279}, "H1": {"Vzz_1e21_V_per_m2": 2.65, "asymmetry": 0.04, "isotope": "2H", "quadrupole_coupling_size_MHz": 0.183, "highest_NQR_line_MHz": 0.139}, "H2": {"Vzz_1e21_V_per_m2": 2.9, "asymmetry": 0.02, "isotope": "2H", "quadrupole_coupling_size_MHz": 0.201, "highest_NQR_line_MHz": 0.152}, "H3": {"Vzz_1e21_V_per_m2": 2.64, "asymmetry": 0.02, "isotope": "2H", "quadrupole_coupling_size_MHz": 0.183, "highest_NQR_line_MHz": 0.138}, "H4": {"Vzz_1e21_V_per_m2": 3.24, "asymmetry": 0.02, "isotope": "2H", "quadrupole_coupling_size_MHz": 0.224, "highest_NQR_line_MHz": 0.169}, "Ge1": {"Vzz_1e21_V_per_m2": 5.02, "asymmetry": 0.84, "isotope": "73Ge", "quadrupole_coupling_size_MHz": 23.8, "highest_NQR_line_MHz": 3.73}, "Ge2": {"Vzz_1e21_V_per_m2": 4.69, "asymmetry": 0.96, "isotope": "73Ge", "quadrupole_coupling_size_MHz": 22.2, "highest_NQR_line_MHz": 3.41}, "Ge3": {"Vzz_1e21_V_per_m2": -4.16, "asymmetry": 0.5, "isotope": "73Ge", "quadrupole_coupling_size_MHz": 19.7, "highest_NQR_line_MHz": 3.22}, "B": {"Vzz_1e21_V_per_m2": -0.24, "asymmetry": 0.96, "Vzz_axis": "at 24° to its shortest bond (to O)", "isotope": "11B", "quadrupole_coupling_size_MHz": 0.232, "highest_NQR_line_MHz": 0.132}, "O1": {"Vzz_1e21_V_per_m2": 11.9, "asymmetry": 0.56, "isotope": "17O", "quadrupole_coupling_size_MHz": 7.37, "highest_NQR_line_MHz": 2.1}, "O2": {"Vzz_1e21_V_per_m2": 11.1, "asymmetry": 0.64, "isotope": "17O", "quadrupole_coupling_size_MHz": 6.87, "highest_NQR_line_MHz": 1.93}, "O3": {"Vzz_1e21_V_per_m2": 11.5, "asymmetry": 0.63, "isotope": "17O", "quadrupole_coupling_size_MHz": 7.1, "highest_NQR_line_MHz": 2.0}, "O4": {"Vzz_1e21_V_per_m2": 11.3, "asymmetry": 0.68, "isotope": "17O", "quadrupole_coupling_size_MHz": 6.99, "highest_NQR_line_MHz": 1.95}, "O5": {"Vzz_1e21_V_per_m2": 10.8, "asymmetry": 0.85, "isotope": "17O", "quadrupole_coupling_size_MHz": 6.69, "highest_NQR_line_MHz": 1.81}, "O6": {"Vzz_1e21_V_per_m2": 11.3, "asymmetry": 0.61, "isotope": "17O", "quadrupole_coupling_size_MHz": 7.01, "highest_NQR_line_MHz": 1.98}, "O7": {"Vzz_1e21_V_per_m2": 11.8, "asymmetry": 0.67, "isotope": "17O", "quadrupole_coupling_size_MHz": 7.32, "highest_NQR_line_MHz": 2.05}, "O8": {"Vzz_1e21_V_per_m2": 12.0, "asymmetry": 0.47, "isotope": "17O", "quadrupole_coupling_size_MHz": 7.42, "highest_NQR_line_MHz": 2.14}}}, "structure": {"cell": {"a": 7.08, "b": 7.409, "c": 7.672, "alpha": 101.88, "beta": 103.1, "gamma": 105.56}, "sites": [["N", "2i", 0.1933, 0.3372, 0.3302], ["H", "2i", 0.036, 0.2681, 0.289], ["H", "2i", 0.2482, 0.3138, 0.2174], ["H", "2i", 0.2251, 0.4848, 0.3892], ["H", "2i", 0.2605, 0.2769, 0.4246], ["Ge", "2i", 0.2251, 0.215, 0.8007], ["Ge", "2i", 0.2478, 0.8446, 0.2657], ["Ge", "2i", 0.3415, 0.6668, 0.897], ["B", "2i", 0.3426, 0.8977, 0.6442], ["O", "2i", 0.019, 0.8942, 0.1845], ["O", "2i", 0.2418, 0.4327, 0.7372], ["O", "2i", 0.2476, 0.6503, 0.0874], ["O", "2i", 0.2504, 0.8178, 0.7798], ["O", "2i", 0.2547, 0.7523, 0.458], ["O", "2i", 0.2891, 0.0746, 0.629], ["O", "2i", 0.3897, 0.2765, 0.0294], ["O", "2i", 0.4361, 0.0604, 0.2916]], "relaxed_in": "r²SCAN", "starting_structure": "a measured one from the Crystallography Open Database"}, "ground_state": {"method": "r²SCAN", "program": "dft", "energy_above_hull_meV_per_atom": 7, "magnetic_order": "none"}, "notes_on_the_results": {"notes": ["By Löwdin's projections, B's p orbital along the axis of Vzz holds 0.59 electrons, and the two across it 0.58 each on average. These counts move charge from anions to cations, so they compare only between sites with like neighbours, and to about 0.03 electron. In our tests an imbalance of under 0.2 electron followed the gradient poorly.", "Where the asymmetry is near 1, Vzz's sign and axis say little."]}, "run_times": {"this_property": ["r²SCAN single point with electric field gradients (34 atoms, 120 k-points): 16 s on 16 vCPUs (AMD EPYC).", "r²SCAN single point (34 atoms, 120 k-points): 28 s on 16 vCPUs (AMD EPYC).", "Together these used 12 vCPU-minutes."]}}